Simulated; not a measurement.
{"formula": "Ag2Au3Zn2", "space_group": "Immm", "property": "plasma frequency and Fermi velocity", "method": {"name": "r²SCAN", "program": "The DFT code and BoltzTraP2 26.3.1", "known_error": "In our tests on 28 metals, its plasma frequencies missed the measured ones by 13% in the median and were mostly too high, most of all in the magnets Fe and FeSn, at 1.7 and 2.6 times the measured."}, "notes": ["BoltzTraP2 interpolated the bands from 818 irreducible k-points. The sums over the Fermi surface are at 300 K, without spin–orbit coupling. The plasma frequency is Drude's, unscreened. All electrons are taken to have one mean free path λ, which isn't calculated. Correlations that make electrons heavier are left out."], "structure": {"cell": {"a": 2.864, "b": 4.195, "c": 19.456}, "sites": [["Ag", "4i", 0, 0, 0.4282], ["Au", "2a", 0, 0, 0], ["Au", "4j", 0.5, 0, 0.2965], ["Zn", "4j", 0.5, 0, 0.1556]], "relaxed_in": "r²SCAN", "starting_structure": "a calculated one from the Alexandria database"}, "values": {"plasma_frequency_eV": 7.14, "rms_fermi_velocity_1e5_m_per_s": 11.0, "resistivity_times_mean_free_path_1e-16_ohm_m2": 11.2, "lowest_plasma_frequency_eV": 6.21, "highest_plasma_frequency_eV": 7.8, "resistivity_times_mean_free_path_along_best_axis_1e-16_ohm_m2": 9.54, "resistivity_times_mean_free_path_along_worst_axis_1e-16_ohm_m2": 15.2}, "ground_state": {"method": "r²SCAN", "program": "dft", "energy_above_hull_meV_per_atom": 66, "magnetic_order": "none"}, "notes_on_the_results": {"notes": ["The plasma frequency is 7.80 eV along b, 7.32 along a and 6.21 along c, with a root mean square of 7.14. On their own k-mesh, these sums have 0.27 states per eV and atom at the Fermi level.", "The resistivity times λ is 9.54 × 10⁻¹⁶ Ω m² along a, 10.4 along b and 15.2 along c, with a harmonic mean of 11.2."]}, "run_times": {"this_property": ["r²SCAN single point with band energies (7 atoms, 384 k-points, bands at 130 k-points): 24 s on 4 vCPUs (Intel Xeon).", "r²SCAN single point with band energies, 4 runs (7 atoms, 384 k-points): from 9 s (bands at 320 k-points) to 30 s (bands at 818 k-points) on 16 vCPUs, summing to 67 s.", "BoltzTraP2, band interpolation and Boltzmann transport, 3 runs (7 atoms, 5 bands): from 10 s (818 irreducible k-points) to 13 s (130 irreducible k-points) on 4 vCPUs (AMD EPYC), summing to 34 s.", "Together these used 22 vCPU-minutes."]}}